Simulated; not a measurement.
{"formula": "CsFeMo2O8", "space_group": "P-3", "property": "electric field gradients and quadrupole couplings", "method": {"name": "r²SCAN+U (U = 2.5 eV on Fe and 2.7 eV on Mo)", "program": "dft", "known_error": "In our tests on 74 crystals, none a known magnet or with a U, 83 quadrupole couplings lay typically 10% from the measured ones, but small ones can be far off, and in four salts with nearly degenerate d orbitals Fe's Mössbauer splittings were mostly 1.6 to 3 times too large."}, "notes": ["The gradients are for atoms at rest. Vzz is the tensor's principal value of largest size. A coupling is the size of eQVzz/h, for the isotope's tabulated quadrupole moment Q (Stone, IAEA, INDC(NDS)-0833, 2021). A site's number counts its element's sites in the structure's order.", "The gradients are those of the magnetic state, whose order, uneven filling of the orbitals or slight distortion can give a site a gradient or an asymmetry that the structure's symmetry forbids. Where it makes a site's atoms differ, the largest is given. An NQR line leaves out the hyperfine field of that order, which would split it.", "The remaining notes are on the crystal's structure and ground state.", "In our tests on oxides, the gap in r²SCAN with a U missed measured ones by 0.5 eV on average, and was about as often too wide as too narrow.", "r²SCAN+U can choose the wrong magnetic order, or give one to a crystal that really has none."], "structure": {"cell": {"a": 5.567, "c": 8.219}, "sites": [["Cs", "1a", 0, 0, 0], ["Fe", "1b", 0, 0, 0.5], ["Mo", "2d", "1/3", "2/3", 0.2928], ["O", "2d", "1/3", "2/3", 0.083], ["O", "6g", 0.0882, 0.3248, 0.3577]], "relaxed_in": "r²SCAN+U (U = 2.5 eV on Fe and 2.7 eV on Mo)", "starting_structure": "a calculated one from the Materials Project"}, "values": {"sites": {"Cs": {"Vzz_1e21_V_per_m2": 0.126, "asymmetry": 0.01, "isotope": "133Cs", "quadrupole_coupling_size_MHz": 0.01, "highest_NQR_line_MHz": 0.002}, "Fe": {"Vzz_1e21_V_per_m2": -0.32, "asymmetry": 0.02}, "Mo": {"Vzz_1e21_V_per_m2": 2.9, "asymmetry": 0.01, "isotope": "95Mo", "quadrupole_coupling_size_MHz": 1.54, "highest_NQR_line_MHz": 0.463}, "O1": {"Vzz_1e21_V_per_m2": 1.07, "asymmetry": 0.0, "Vzz_axis": "along c (towards a neighbouring Mo)", "isotope": "17O", "quadrupole_coupling_size_MHz": 0.664, "highest_NQR_line_MHz": 0.199}, "O2": {"Vzz_1e21_V_per_m2": 4.09, "asymmetry": 0.34, "Vzz_axis": "at 16° to its shortest bond (to Mo)", "isotope": "17O", "quadrupole_coupling_size_MHz": 2.53, "highest_NQR_line_MHz": 0.742}}}, "ground_state": {"method": "r²SCAN+U", "program": "dft", "energy_above_hull_meV_per_atom": 0, "magnetic_order": "antiferromagnetic"}, "notes_on_the_results": {"notes": ["By Löwdin's projections, O1's p orbital along the axis of Vzz holds 1.52 electrons, and the two across it 1.59 each on average; O2's p orbital along the axis of Vzz holds 1.56 electrons, and the two across it 1.68 each on average. These counts move charge from anions to cations, so they compare only between sites with like neighbours, and to about 0.03 electron. In our tests an imbalance of under 0.2 electron followed the gradient poorly."]}, "run_times": {"this_property": ["r²SCAN+U single point with electric field gradients (24 atoms, 96 k-points, spin-polarised): 50 s on 16 vCPUs (AMD EPYC).", "r²SCAN+U single point (24 atoms, 96 k-points, spin-polarised): 1.7 min on 16 vCPUs (AMD EPYC).", "Together these used 40 vCPU-minutes."]}}